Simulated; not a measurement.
{"material": "amorphous La₀.₇B₀.₃O₁.₅ on GaN", "family": "amorphous insulators on GaN and silicon carbide", "design": {"channel": "GaN", "host": "La", "guest": "B", "share": 0.3, "nitrogen": 0}, "what": "one periodic stack of amorphous La₀.₇B₀.₃O₁.₅ and GaN(0001), with two interfaces", "formula": "Ga120La28B12H18N120O69", "method": "Quenched from the melt with the learned potential PET-MAD, and partly relaxed in r²SCAN with the channel's inner planes held. The barriers use this stack's line-up, HSE06 edges for the channel, and dielectric-dependent PBE0 edges for the vibrating glass. The channel is two mirrored halves, whose backs are capped with hydrogen and face each other across a gap.", "check_against_measurements": {"summary": "Barriers for holes were compared with 18 photoemission values from three groups, mostly of simple oxides on GaN. A change of insulator within one group's values was 0.63 eV off, against 1.03 eV for predicting no change, but among the metal oxides alone it was hardly better than predicting no change. Barriers for electrons failed the same check (1.6 eV off, no better than no change), and oxynitrides, the interface's own dipole and the other properties are unchecked.", "properties": {"barrier for holes": {"bar": "missed, with an error in a change of 0.63 eV, where 0.5 was allowed and predicting no change gives 1.03", "least_change_taken_as_resolved": "0.65 eV"}}, "failed": {"barrier for electrons": "an error in a change of 1.63 eV, against a bar of 0.50 and 1.60 for predicting no change"}}, "known_limit": "Against 12 measured cases on GaN and SiC, ten of this method's conduction edges were within about 0.8 eV, as often high as low. MgO's was about 3 eV too low, and that of an oxide of Al and Ti 1.5 eV too high. So a change in the barrier for electrons between insulators was no better than predicting none.", "caveats": ["By our own rule, a cell is partly crystallised if its cations' strongest Bragg peak is over half a perfect crystal's. Glassy ones have 0.15 to 0.4 of it, and some lie between.", "The hybrid's gaps of these glasses can miss those of real films by about 2 eV either way. Silica's is 9.9 eV against a measured 8.9 (Afanas'ev and Stesmans, 2000), and MgO's barriers on GaN are 2.3 eV for holes and 0.1 for electrons, against a measured 1.2 and 2.8 (Supardan and colleagues, 2019)."], "against_photoemission": "This very pair wasn't compared. In the check's La₂O₃ on GaN, the barrier for holes is 0.97 eV below one group's measured value. This design may miss by another amount.", "quench_ps": 13.8, "partly_crystallised": false, "strongest_bragg_peak_of_the_cations": 0.28, "barriers_ev": {"electrons": 2.062, "holes": 0.786}, "r2scan_gap_at_one_k_point_ev": 2.183, "largest_force_left_ev_angstrom": 0.371, "structure_from_learned_potential": {"lattice_angstrom": [[9.567, 5.524, 0.0], [-9.567, 5.524, 0.0], [0.0, 0.0, 45.95]], "sites_fractional": [["Ga", 0.9985, 0.4969, 0.612], ["Ga", 0.1658, 0.8347, 0.6114], ["Ga", 0.0053, 0.004, 0.6089], ["Ga", 0.1632, 0.3306, 0.6108], ["Ga", 0.3312, 0.6678, 0.6024], ["Ga", 0.3357, 0.1692, 0.6009], ["Ga", 0.5019, 0.4977, 0.6128], ["Ga", 0.6622, 0.8306, 0.6113], ["Ga", 0.4939, 0.005, 0.6119], ["Ga", 0.6718, 0.3294, 0.6121], ["Ga", 0.8335, 0.6607, 0.6131], ["Ga", 0.8329, 0.1628, 0.6116], ["N", 0.1639, 0.6672, 0.5963], ["N", 0.3291, 0.9989, 0.5951], ["N", 0.1692, 0.1706, 0.5947], ["N", 0.3326, 0.4988, 0.598], ["N", 0.4978, 0.8374, 0.5968], ["N", 0.5052, 0.3347, 0.5965], ["N", 0.6663, 0.6642, 0.598], ["N", 0.833, 0.9958, 0.597], ["N", 0.6658, 0.1616, 0.5967], ["N", 0.8344, 0.4983, 0.5969], ["N", 0.998, 0.832, 0.5976], ["N", 0.9989, 0.3308, 0.5968], ["Ga", 0.1637, 0.6663, 0.5533], ["Ga", 0.333, 0.9975, 0.5527], ["Ga", 0.1649, 0.1669, 0.5522], ["Ga", 0.3335, 0.4978, 0.5537], ["Ga", 0.5023, 0.8362, 0.5535], ["Ga", 0.504, 0.3362, 0.5534], ["Ga", 0.6677, 0.6667, 0.5551], ["Ga", 0.833, 0.9999, 0.5544], ["Ga", 0.6671, 0.1665, 0.5546], ["Ga", 0.8335, 0.5001, 0.5547], ["Ga", 0.9989, 0.8323, 0.5547], ["Ga", 0.9989, 0.333, 0.5544], ["N", 0.0, 0.5, 0.5402], ["N", 0.1667, 0.8333, 0.5402], ["N", 0.0, 0.0, 0.5402], ["N", 0.1667, 0.3333, 0.5402], ["N", 0.3333, 0.6667, 0.5402], ["N", 0.3333, 0.1667, 0.5402], ["N", 0.5, 0.5, 0.5402], ["N", 0.6667, 0.8333, 0.5402], ["N", 0.5, 0.0, 0.5402], ["N", 0.6667, 0.3333, 0.5402], ["N", 0.8333, 0.6667, 0.5402], ["N", 0.8333, 0.1667, 0.5402], ["Ga", 0.0, 0.5, 0.4976], ["Ga", 0.1667, 0.8333, 0.4976], ["Ga", 0.0, 0.0, 0.4976], ["Ga", 0.1667, 0.3333, 0.4976], ["Ga", 0.3333, 0.6667, 0.4976], ["Ga", 0.3333, 0.1667, 0.4976], ["Ga", 0.5, 0.5, 0.4976], ["Ga", 0.6667, 0.8333, 0.4976], ["Ga", 0.5, 0.0, 0.4976], ["Ga", 0.6667, 0.3333, 0.4976], ["Ga", 0.8333, 0.6667, 0.4976], ["Ga", 0.8333, 0.1667, 0.4976], ["N", 0.1667, 0.6667, 0.4836], ["N", 0.3333, 1.0, 0.4836], ["N", 0.1667, 0.1667, 0.4836], ["N", 0.3333, 0.5, 0.4836], ["N", 0.5, 0.8333, 0.4836], ["N", 0.5, 0.3333, 0.4836], ["N", 0.6667, 0.6667, 0.4836], ["N", 0.8333, 1.0, 0.4836], ["N", 0.6667, 0.1667, 0.4836], ["N", 0.8333, 0.5, 0.4836], ["N", 0.0, 0.8333, 0.4836], ["N", 1.0, 0.3333, 0.4836], ["Ga", 0.1667, 0.6667, 0.441], ["Ga", 0.3333, 1.0, 0.441], ["Ga", 0.1667, 0.1667, 0.441], ["Ga", 0.3333, 0.5, 0.441], ["Ga", 0.5, 0.8333, 0.441], ["Ga", 0.5, 0.3333, 0.441], ["Ga", 0.6667, 0.6667, 0.441], ["Ga", 0.8333, 1.0, 0.441], ["Ga", 0.6667, 0.1667, 0.441], ["Ga", 0.8333, 0.5, 0.441], ["Ga", 0.0, 0.8333, 0.441], ["Ga", 1.0, 0.3333, 0.441], ["N", 0.0, 0.5, 0.4271], ["N", 0.1667, 0.8333, 0.4271], ["N", 0.0, 0.0, 0.4271], ["N", 0.1667, 0.3333, 0.4271], ["N", 0.3333, 0.6667, 0.4271], ["N", 0.3333, 0.1667, 0.4271], ["N", 0.5, 0.5, 0.4271], ["N", 0.6667, 0.8333, 0.4271], ["N", 0.5, 0.0, 0.4271], ["N", 0.6667, 0.3333, 0.4271], ["N", 0.8333, 0.6667, 0.4271], ["N", 0.8333, 0.1667, 0.4271], ["Ga", 0.0, 0.5, 0.3845], ["Ga", 0.1667, 0.8333, 0.3845], ["Ga", 0.0, 0.0, 0.3845], ["Ga", 0.1667, 0.3333, 0.3845], ["Ga", 0.3333, 0.6667, 0.3845], ["Ga", 0.3333, 0.1667, 0.3845], ["Ga", 0.5, 0.5, 0.3845], ["Ga", 0.6667, 0.8333, 0.3845], ["Ga", 0.5, 0.0, 0.3845], ["Ga", 0.6667, 0.3333, 0.3845], ["Ga", 0.8333, 0.6667, 0.3845], ["Ga", 0.8333, 0.1667, 0.3845], ["N", 0.1667, 0.6667, 0.3706], ["N", 0.3333, 1.0, 0.3706], ["N", 0.1667, 0.1667, 0.3706], ["N", 0.3333, 0.5, 0.3706], ["N", 0.5, 0.8333, 0.3706], ["N", 0.5, 0.3333, 0.3706], ["N", 0.6667, 0.6667, 0.3706], ["N", 0.8333, 1.0, 0.3706], ["N", 0.6667, 0.1667, 0.3706], ["N", 0.8333, 0.5, 0.3706], ["N", 0.0, 0.8333, 0.3706], ["N", 1.0, 0.3333, 0.3706], ["H", 0.3333, 1.0, 0.3484], ["H", 0.1667, 0.1667, 0.3484], ["H", 0.3333, 0.5, 0.3484], ["H", 0.5, 0.8333, 0.3484], ["H", 0.6667, 0.6667, 0.3484], ["H", 0.6667, 0.1667, 0.3484], ["H", 0.8333, 0.5, 0.3484], ["H", 0.0, 0.8333, 0.3484], ["H", 1.0, 0.3333, 0.3484], ["Ga", 0.0031, 0.4977, 0.0024], ["Ga", 0.1711, 0.832, 0.9999], ["Ga", 0.0039, 0.9963, 0.9969], ["Ga", 0.1686, 0.3389, 0.0048], ["Ga", 0.3349, 0.669, 0.0016], ["Ga", 0.3339, 0.1669, 0.0002], ["Ga", 0.5013, 0.4976, 0.0024], ["Ga", 0.6664, 0.8286, 0.0025], ["Ga", 0.4982, 0.9959, 0.9975], ["Ga", 0.6722, 0.3308, 0.9992], ["Ga", 0.834, 0.6642, 0.0005], ["Ga", 0.837, 0.1611, 0.9964], ["N", 0.1671, 0.6653, 0.0152], ["N", 0.3356, 0.0012, 0.0136], ["N", 0.1653, 0.1663, 0.0134], ["N", 0.3396, 0.5046, 0.0155], ["N", 0.5029, 0.8347, 0.0143], ["N", 0.5043, 0.332, 0.0137], ["N", 0.6683, 0.6632, 0.016], ["N", 0.8371, 0.9961, 0.0124], ["N", 0.6684, 0.1604, 0.0118], ["N", 0.8359, 0.4992, 0.0136], ["N", 0.0028, 0.8312, 0.0126], ["N", 0.9952, 0.327, 0.0151], ["Ga", 0.1667, 0.6669, 0.0572], ["Ga", 0.3343, 0.0002, 0.0562], ["Ga", 0.166, 0.1653, 0.0564], ["Ga", 0.335, 0.5016, 0.0577], ["Ga", 0.5005, 0.8344, 0.0567], ["Ga", 0.5009, 0.3328, 0.0565], ["Ga", 0.6671, 0.6664, 0.0576], ["Ga", 0.8349, 0.0007, 0.0557], ["Ga", 0.6669, 0.165, 0.0552], ["Ga", 0.8332, 0.4999, 0.0565], ["Ga", 0.0006, 0.8335, 0.0559], ["Ga", 0.9978, 0.3316, 0.0572], ["N", 0.0, 0.5, 0.0705], ["N", 0.1667, 0.8333, 0.0705], ["N", 0.0, 0.0, 0.0705], ["N", 0.1667, 0.3333, 0.0705], ["N", 0.3333, 0.6667, 0.0705], ["N", 0.3333, 0.1667, 0.0705], ["N", 0.5, 0.5, 0.0705], ["N", 0.6667, 0.8333, 0.0705], ["N", 0.5, 0.0, 0.0705], ["N", 0.6667, 0.3333, 0.0705], ["N", 0.8333, 0.6667, 0.0705], ["N", 0.8333, 0.1667, 0.0705], ["Ga", 0.0, 0.5, 0.113], ["Ga", 0.1667, 0.8333, 0.113], ["Ga", 0.0, 0.0, 0.113], ["Ga", 0.1667, 0.3333, 0.113], ["Ga", 0.3333, 0.6667, 0.113], ["Ga", 0.3333, 0.1667, 0.113], ["Ga", 0.5, 0.5, 0.113], ["Ga", 0.6667, 0.8333, 0.113], ["Ga", 0.5, 0.0, 0.113], ["Ga", 0.6667, 0.3333, 0.113], ["Ga", 0.8333, 0.6667, 0.113], ["Ga", 0.8333, 0.1667, 0.113], ["N", 0.1667, 0.6667, 0.127], ["N", 0.3333, 1.0, 0.127], ["N", 0.1667, 0.1667, 0.127], ["N", 0.3333, 0.5, 0.127], ["N", 0.5, 0.8333, 0.127], ["N", 0.5, 0.3333, 0.127], ["N", 0.6667, 0.6667, 0.127], ["N", 0.8333, 1.0, 0.127], ["N", 0.6667, 0.1667, 0.127], ["N", 0.8333, 0.5, 0.127], ["N", 0.0, 0.8333, 0.127], ["N", 1.0, 0.3333, 0.127], ["Ga", 0.1667, 0.6667, 0.1696], ["Ga", 0.3333, 1.0, 0.1696], ["Ga", 0.1667, 0.1667, 0.1696], ["Ga", 0.3333, 0.5, 0.1696], ["Ga", 0.5, 0.8333, 0.1696], ["Ga", 0.5, 0.3333, 0.1696], ["Ga", 0.6667, 0.6667, 0.1696], ["Ga", 0.8333, 1.0, 0.1696], ["Ga", 0.6667, 0.1667, 0.1696], ["Ga", 0.8333, 0.5, 0.1696], ["Ga", 0.0, 0.8333, 0.1696], ["Ga", 1.0, 0.3333, 0.1696], ["N", 0.0, 0.5, 0.1835], ["N", 0.1667, 0.8333, 0.1835], ["N", 0.0, 0.0, 0.1835], ["N", 0.1667, 0.3333, 0.1835], ["N", 0.3333, 0.6667, 0.1835], ["N", 0.3333, 0.1667, 0.1835], ["N", 0.5, 0.5, 0.1835], ["N", 0.6667, 0.8333, 0.1835], ["N", 0.5, 0.0, 0.1835], ["N", 0.6667, 0.3333, 0.1835], ["N", 0.8333, 0.6667, 0.1835], ["N", 0.8333, 0.1667, 0.1835], ["Ga", 0.0, 0.5, 0.2261], ["Ga", 0.1667, 0.8333, 0.2261], ["Ga", 0.0, 0.0, 0.2261], ["Ga", 0.1667, 0.3333, 0.2261], ["Ga", 0.3333, 0.6667, 0.2261], ["Ga", 0.3333, 0.1667, 0.2261], ["Ga", 0.5, 0.5, 0.2261], ["Ga", 0.6667, 0.8333, 0.2261], ["Ga", 0.5, 0.0, 0.2261], ["Ga", 0.6667, 0.3333, 0.2261], ["Ga", 0.8333, 0.6667, 0.2261], ["Ga", 0.8333, 0.1667, 0.2261], ["N", 0.1667, 0.6667, 0.24], ["N", 0.3333, 1.0, 0.24], ["N", 0.1667, 0.1667, 0.24], ["N", 0.3333, 0.5, 0.24], ["N", 0.5, 0.8333, 0.24], ["N", 0.5, 0.3333, 0.24], ["N", 0.6667, 0.6667, 0.24], ["N", 0.8333, 1.0, 0.24], ["N", 0.6667, 0.1667, 0.24], ["N", 0.8333, 0.5, 0.24], ["N", 0.0, 0.8333, 0.24], ["N", 1.0, 0.3333, 0.24], ["H", 0.3333, 1.0, 0.2622], ["H", 0.1667, 0.1667, 0.2622], ["H", 0.3333, 0.5, 0.2622], ["H", 0.5, 0.8333, 0.2622], ["H", 0.6667, 0.6667, 0.2622], ["H", 0.6667, 0.1667, 0.2622], ["H", 0.8333, 0.5, 0.2622], ["H", 0.0, 0.8333, 0.2622], ["H", 1.0, 0.3333, 0.2622], ["O", 0.4842, 0.4714, 0.6517], ["La", 0.6902, 0.4918, 0.8005], ["O", 0.0265, 0.5043, 0.6508], ["La", 0.9647, 0.3266, 0.6864], ["O", 0.4524, 0.0021, 0.7163], ["La", 0.6165, 0.7406, 0.7442], ["O", 0.1934, 0.7809, 0.7344], ["O", 0.7067, 0.4127, 0.7503], ["O", 0.6571, 0.7782, 0.9624], ["O", 0.2928, 0.1069, 0.8991], ["O", 0.1355, 0.2247, 0.7612], ["O", 0.1008, 0.755, 0.8563], ["La", 0.636, 0.1552, 0.7546], ["O", 0.9639, 0.2572, 0.854], ["O", 0.7555, 0.1975, 0.7115], ["O", 0.3337, 0.6036, 0.8003], ["La", 0.1601, 0.2153, 0.933], ["La", 0.8305, 0.8363, 0.6757], ["O", 0.6871, 0.3286, 0.9595], ["O", 0.6803, 0.3191, 0.651], ["O", 0.3131, 0.8046, 0.9183], ["La", 0.2158, 0.5911, 0.7541], ["O", 0.0491, 0.8889, 0.7012], ["O", 0.3356, 0.5965, 0.869], ["O", 0.7807, 0.9261, 0.7184], ["La", 0.3592, 0.2897, 0.862], ["O", 0.5939, 0.7994, 0.9042], ["O", 0.1599, 0.9476, 0.7634], ["B", 0.1098, 0.4434, 0.9506], ["O", 0.8437, 0.7434, 0.8219], ["O", 0.4772, 0.8714, 0.7551], ["O", 0.4788, 0.2239, 0.7811], ["O", 0.0495, 0.0434, 0.6486], ["La", 0.2951, 0.0373, 0.6846], ["B", 0.8395, 0.4701, 0.7398], ["La", 0.0671, 0.6814, 0.6854], ["O", 0.5762, 0.7388, 0.803], ["O", 0.461, 0.954, 0.9576], ["La", 0.1229, 0.9188, 0.8188], ["O", 0.4527, 0.7908, 0.7066], ["B", 0.0889, 0.1668, 0.664], ["La", 0.5095, 0.3072, 0.9301], ["O", 0.1864, 0.1594, 0.8287], ["O", 0.0193, 0.4802, 0.9623], ["O", 0.8575, 0.1497, 0.9563], ["O", 0.0677, 0.1623, 0.6931], ["La", 0.1065, 0.5417, 0.8539], ["O", 0.3631, 0.3857, 0.9088], ["La", 0.0296, 0.2026, 0.8053], ["La", 0.8234, 0.9334, 0.9256], ["La", 0.3926, 0.566, 0.6849], ["O", 0.6231, 0.2281, 0.8966], ["O", 0.1144, 0.4272, 0.9212], ["La", 0.8439, 0.3246, 0.9251], ["O", 0.9464, 0.4929, 0.7601], ["O", 0.533, 0.5298, 0.9605], ["O", 0.9108, 0.8143, 0.8992], ["B", 0.4455, 0.8808, 0.7262], ["O", 0.6326, 0.639, 0.7014], ["O", 0.0249, 0.1358, 0.8903], ["O", 0.3311, 0.1947, 0.961], ["O", 0.4108, 0.2585, 0.7057], ["B", 0.4575, 0.6072, 0.7984], ["O", 0.872, 0.5046, 0.7116], ["O", 0.8285, 0.4515, 0.8304], ["O", 0.8403, 0.6533, 0.6534], ["O", 0.059, 0.4452, 0.7986], ["La", 0.713, 0.2173, 0.8462], ["O", 0.0205, 0.9908, 0.9562], ["B", 0.6614, 0.654, 0.9607], ["O", 0.7988, 0.7282, 0.771], ["O", 0.5293, 0.2729, 0.8308], ["B", 0.8457, 0.8073, 0.7957], ["B", 0.1852, 0.839, 0.7603], ["O", 0.1898, 0.3999, 0.9659], ["La", 0.6335, 0.0172, 0.6782], ["O", 0.7858, 0.6564, 0.9605], ["B", 0.3255, 0.8221, 0.9507], ["La", 0.139, 0.883, 0.9133], ["La", 0.6408, 0.4346, 0.6846], ["B", 0.4554, 0.1755, 0.8093], ["O", 0.2023, 0.7806, 0.786], ["O", 0.5406, 0.9321, 0.8553], ["O", 0.6364, 0.8248, 0.6507], ["La", 0.5314, 0.981, 0.9026], ["O", 0.8391, 0.1477, 0.6511], ["O", 0.4648, 0.0228, 0.6506], ["O", 0.1538, 0.2989, 0.6508], ["O", 0.8681, 0.2567, 0.7752], ["La", 0.843, 0.6203, 0.869], ["B", 0.9346, 0.1704, 0.8782], ["La", 0.4407, 0.8759, 0.8091], ["O", 0.1659, 0.5307, 0.7043], ["O", 0.3635, 0.0416, 0.8177], ["La", 0.379, 0.6003, 0.9211], ["O", 0.3886, 0.5318, 0.7356], ["O", 0.8026, 0.117, 0.8908], ["La", 0.3648, 0.3195, 0.7512], ["O", 0.5963, 0.5256, 0.8607], ["O", 0.2022, 0.8307, 0.9603], ["O", 0.1813, 0.8476, 0.6505], ["O", 0.4744, 0.4947, 0.7925], ["B", 0.949, 0.3941, 0.7799], ["O", 0.9213, 0.952, 0.794], ["La", 0.0036, 0.0049, 0.7383], ["O", 0.633, 0.0912, 0.8035], ["O", 0.9311, 0.4904, 0.8881], ["O", 0.3271, 0.6973, 0.9622], ["La", 0.5709, 0.7181, 0.8568]]}, "structure_after_r2scan": {"lattice_angstrom": [[9.567, 5.524, 0.0], [-9.567, 5.524, 0.0], [0.0, 0.0, 45.95]], "sites_fractional": [["Ga", 0.998, 0.5002, 0.6126], ["Ga", 0.1646, 0.8359, 0.6124], ["Ga", 0.005, 0.0065, 0.6098], ["Ga", 0.1623, 0.3328, 0.6111], ["Ga", 0.331, 0.6701, 0.6028], ["Ga", 0.336, 0.1703, 0.6023], ["Ga", 0.5005, 0.5003, 0.6129], ["Ga", 0.6616, 0.8336, 0.6116], ["Ga", 0.4928, 0.0073, 0.6119], ["Ga", 0.6719, 0.3321, 0.6128], ["Ga", 0.8326, 0.6639, 0.6138], ["Ga", 0.8311, 0.1644, 0.612], ["N", 0.1636, 0.6695, 0.5965], ["N", 0.3273, 0.9994, 0.5951], ["N", 0.1696, 0.1727, 0.5952], ["N", 0.3312, 0.5005, 0.5976], ["N", 0.4973, 0.8396, 0.5966], ["N", 0.5048, 0.3366, 0.5968], ["N", 0.6655, 0.6668, 0.598], ["N", 0.8335, 0.9985, 0.597], ["N", 0.6651, 0.1643, 0.5968], ["N", 0.8342, 0.5017, 0.5972], ["N", 0.9978, 0.8347, 0.5979], ["N", 0.9979, 0.3332, 0.5971], ["Ga", 0.1635, 0.6666, 0.5538], ["Ga", 0.3326, 0.9977, 0.5531], ["Ga", 0.1652, 0.1671, 0.5528], ["Ga", 0.3333, 0.4981, 0.554], ["Ga", 0.5022, 0.8365, 0.5537], ["Ga", 0.5038, 0.3361, 0.5539], ["Ga", 0.6678, 0.6671, 0.5554], ["Ga", 0.8331, 0.0002, 0.5547], ["Ga", 0.6671, 0.1669, 0.5548], ["Ga", 0.8335, 0.5006, 0.5551], ["Ga", 0.9987, 0.8326, 0.5552], ["Ga", 0.9987, 0.3333, 0.5549], ["N", 0.0, 0.5, 0.5402], ["N", 0.1667, 0.8333, 0.5402], ["N", 0.0, 0.0, 0.5402], ["N", 0.1667, 0.3333, 0.5402], ["N", 0.3333, 0.6667, 0.5402], ["N", 0.3333, 0.1667, 0.5402], ["N", 0.5, 0.5, 0.5402], ["N", 0.6667, 0.8333, 0.5402], ["N", 0.5, 0.0, 0.5402], ["N", 0.6667, 0.3333, 0.5402], ["N", 0.8333, 0.6667, 0.5402], ["N", 0.8333, 0.1667, 0.5402], ["Ga", 0.0, 0.5, 0.4976], ["Ga", 0.1667, 0.8333, 0.4976], ["Ga", 0.0, 0.0, 0.4976], ["Ga", 0.1667, 0.3333, 0.4976], ["Ga", 0.3333, 0.6667, 0.4976], ["Ga", 0.3333, 0.1667, 0.4976], ["Ga", 0.5, 0.5, 0.4976], ["Ga", 0.6667, 0.8333, 0.4976], ["Ga", 0.5, 0.0, 0.4976], ["Ga", 0.6667, 0.3333, 0.4976], ["Ga", 0.8333, 0.6667, 0.4976], ["Ga", 0.8333, 0.1667, 0.4976], ["N", 0.1667, 0.6667, 0.4836], ["N", 0.3333, 1.0, 0.4836], ["N", 0.1667, 0.1667, 0.4836], ["N", 0.3333, 0.5, 0.4836], ["N", 0.5, 0.8333, 0.4836], ["N", 0.5, 0.3333, 0.4836], ["N", 0.6667, 0.6667, 0.4836], ["N", 0.8333, 1.0, 0.4836], ["N", 0.6667, 0.1667, 0.4836], ["N", 0.8333, 0.5, 0.4836], ["N", 0.0, 0.8333, 0.4836], ["N", 1.0, 0.3333, 0.4836], ["Ga", 0.1667, 0.6667, 0.441], ["Ga", 0.3333, 1.0, 0.441], ["Ga", 0.1667, 0.1667, 0.441], ["Ga", 0.3333, 0.5, 0.441], ["Ga", 0.5, 0.8333, 0.441], ["Ga", 0.5, 0.3333, 0.441], ["Ga", 0.6667, 0.6667, 0.441], ["Ga", 0.8333, 1.0, 0.441], ["Ga", 0.6667, 0.1667, 0.441], ["Ga", 0.8333, 0.5, 0.441], ["Ga", 0.0, 0.8333, 0.441], ["Ga", 1.0, 0.3333, 0.441], ["N", 0.0, 0.5, 0.4271], ["N", 0.1667, 0.8333, 0.4271], ["N", 0.0, 0.0, 0.4271], ["N", 0.1667, 0.3333, 0.4271], ["N", 0.3333, 0.6667, 0.4271], ["N", 0.3333, 0.1667, 0.4271], ["N", 0.5, 0.5, 0.4271], ["N", 0.6667, 0.8333, 0.4271], ["N", 0.5, 0.0, 0.4271], ["N", 0.6667, 0.3333, 0.4271], ["N", 0.8333, 0.6667, 0.4271], ["N", 0.8333, 0.1667, 0.4271], ["Ga", 0.0, 0.5, 0.3845], ["Ga", 0.1667, 0.8333, 0.3845], ["Ga", 0.0, 0.0, 0.3845], ["Ga", 0.1667, 0.3333, 0.3845], ["Ga", 0.3333, 0.6667, 0.3845], ["Ga", 0.3333, 0.1667, 0.3845], ["Ga", 0.5, 0.5, 0.3845], ["Ga", 0.6667, 0.8333, 0.3845], ["Ga", 0.5, 0.0, 0.3845], ["Ga", 0.6667, 0.3333, 0.3845], ["Ga", 0.8333, 0.6667, 0.3845], ["Ga", 0.8333, 0.1667, 0.3845], ["N", 0.1667, 0.6667, 0.3706], ["N", 0.3333, 1.0, 0.3706], ["N", 0.1667, 0.1667, 0.3706], ["N", 0.3333, 0.5, 0.3706], ["N", 0.5, 0.8333, 0.3706], ["N", 0.5, 0.3333, 0.3706], ["N", 0.6667, 0.6667, 0.3706], ["N", 0.8333, 1.0, 0.3706], ["N", 0.6667, 0.1667, 0.3706], ["N", 0.8333, 0.5, 0.3706], ["N", 0.0, 0.8333, 0.3706], ["N", 1.0, 0.3333, 0.3706], ["H", 0.3333, 1.0, 0.3484], ["H", 0.1667, 0.1667, 0.3484], ["H", 0.3333, 0.5, 0.3484], ["H", 0.5, 0.8333, 0.3484], ["H", 0.6667, 0.6667, 0.3484], ["H", 0.6667, 0.1667, 0.3484], ["H", 0.8333, 0.5, 0.3484], ["H", 0.0, 0.8333, 0.3484], ["H", 1.0, 0.3333, 0.3484], ["Ga", 0.005, 0.4987, 0.0017], ["Ga", 0.1712, 0.8341, 0.9999], ["Ga", 0.0046, 0.0011, 0.996], ["Ga", 0.1686, 0.3376, 0.0033], ["Ga", 0.3357, 0.6715, 0.0006], ["Ga", 0.3327, 0.1687, 0.0], ["Ga", 0.5019, 0.5006, 0.0021], ["Ga", 0.6678, 0.8314, 0.0024], ["Ga", 0.4982, 0.9985, 0.9972], ["Ga", 0.6731, 0.3328, 0.9993], ["Ga", 0.8352, 0.666, 0.0006], ["Ga", 0.8356, 0.1645, 0.996], ["N", 0.168, 0.6668, 0.015], ["N", 0.3358, 0.0034, 0.0137], ["N", 0.1653, 0.1674, 0.0139], ["N", 0.3384, 0.5055, 0.0146], ["N", 0.5034, 0.8366, 0.0141], ["N", 0.505, 0.3346, 0.0136], ["N", 0.669, 0.6654, 0.0161], ["N", 0.8375, 0.9997, 0.0123], ["N", 0.6677, 0.1624, 0.0121], ["N", 0.8381, 0.501, 0.0136], ["N", 0.0032, 0.8346, 0.0123], ["N", 0.9968, 0.3286, 0.0148], ["Ga", 0.1667, 0.6669, 0.0569], ["Ga", 0.3344, 0.0007, 0.056], ["Ga", 0.1658, 0.1656, 0.0563], ["Ga", 0.3345, 0.5016, 0.0571], ["Ga", 0.5005, 0.8346, 0.0564], ["Ga", 0.5009, 0.3331, 0.0563], ["Ga", 0.6671, 0.6666, 0.0575], ["Ga", 0.8352, 0.0014, 0.0554], ["Ga", 0.6668, 0.165, 0.0551], ["Ga", 0.8337, 0.5001, 0.0563], ["Ga", 0.0008, 0.8343, 0.0556], ["Ga", 0.9982, 0.3317, 0.0567], ["N", 0.0, 0.5, 0.0705], ["N", 0.1667, 0.8333, 0.0705], ["N", 0.0, 0.0, 0.0705], ["N", 0.1667, 0.3333, 0.0705], ["N", 0.3333, 0.6667, 0.0705], ["N", 0.3333, 0.1667, 0.0705], ["N", 0.5, 0.5, 0.0705], ["N", 0.6667, 0.8333, 0.0705], ["N", 0.5, 0.0, 0.0705], ["N", 0.6667, 0.3333, 0.0705], ["N", 0.8333, 0.6667, 0.0705], ["N", 0.8333, 0.1667, 0.0705], ["Ga", 0.0, 0.5, 0.113], ["Ga", 0.1667, 0.8333, 0.113], ["Ga", 0.0, 0.0, 0.113], ["Ga", 0.1667, 0.3333, 0.113], ["Ga", 0.3333, 0.6667, 0.113], ["Ga", 0.3333, 0.1667, 0.113], ["Ga", 0.5, 0.5, 0.113], ["Ga", 0.6667, 0.8333, 0.113], ["Ga", 0.5, 0.0, 0.113], ["Ga", 0.6667, 0.3333, 0.113], ["Ga", 0.8333, 0.6667, 0.113], ["Ga", 0.8333, 0.1667, 0.113], ["N", 0.1667, 0.6667, 0.127], ["N", 0.3333, 1.0, 0.127], ["N", 0.1667, 0.1667, 0.127], ["N", 0.3333, 0.5, 0.127], ["N", 0.5, 0.8333, 0.127], ["N", 0.5, 0.3333, 0.127], ["N", 0.6667, 0.6667, 0.127], ["N", 0.8333, 1.0, 0.127], ["N", 0.6667, 0.1667, 0.127], ["N", 0.8333, 0.5, 0.127], ["N", 0.0, 0.8333, 0.127], ["N", 1.0, 0.3333, 0.127], ["Ga", 0.1667, 0.6667, 0.1696], ["Ga", 0.3333, 1.0, 0.1696], ["Ga", 0.1667, 0.1667, 0.1696], ["Ga", 0.3333, 0.5, 0.1696], ["Ga", 0.5, 0.8333, 0.1696], ["Ga", 0.5, 0.3333, 0.1696], ["Ga", 0.6667, 0.6667, 0.1696], ["Ga", 0.8333, 1.0, 0.1696], ["Ga", 0.6667, 0.1667, 0.1696], ["Ga", 0.8333, 0.5, 0.1696], ["Ga", 0.0, 0.8333, 0.1696], ["Ga", 1.0, 0.3333, 0.1696], ["N", 0.0, 0.5, 0.1835], ["N", 0.1667, 0.8333, 0.1835], ["N", 0.0, 0.0, 0.1835], ["N", 0.1667, 0.3333, 0.1835], ["N", 0.3333, 0.6667, 0.1835], ["N", 0.3333, 0.1667, 0.1835], ["N", 0.5, 0.5, 0.1835], ["N", 0.6667, 0.8333, 0.1835], ["N", 0.5, 0.0, 0.1835], ["N", 0.6667, 0.3333, 0.1835], ["N", 0.8333, 0.6667, 0.1835], ["N", 0.8333, 0.1667, 0.1835], ["Ga", 0.0, 0.5, 0.2261], ["Ga", 0.1667, 0.8333, 0.2261], ["Ga", 0.0, 0.0, 0.2261], ["Ga", 0.1667, 0.3333, 0.2261], ["Ga", 0.3333, 0.6667, 0.2261], ["Ga", 0.3333, 0.1667, 0.2261], ["Ga", 0.5, 0.5, 0.2261], ["Ga", 0.6667, 0.8333, 0.2261], ["Ga", 0.5, 0.0, 0.2261], ["Ga", 0.6667, 0.3333, 0.2261], ["Ga", 0.8333, 0.6667, 0.2261], ["Ga", 0.8333, 0.1667, 0.2261], ["N", 0.1667, 0.6667, 0.24], ["N", 0.3333, 1.0, 0.24], ["N", 0.1667, 0.1667, 0.24], ["N", 0.3333, 0.5, 0.24], ["N", 0.5, 0.8333, 0.24], ["N", 0.5, 0.3333, 0.24], ["N", 0.6667, 0.6667, 0.24], ["N", 0.8333, 1.0, 0.24], ["N", 0.6667, 0.1667, 0.24], ["N", 0.8333, 0.5, 0.24], ["N", 0.0, 0.8333, 0.24], ["N", 1.0, 0.3333, 0.24], ["H", 0.3333, 1.0, 0.2622], ["H", 0.1667, 0.1667, 0.2622], ["H", 0.3333, 0.5, 0.2622], ["H", 0.5, 0.8333, 0.2622], ["H", 0.6667, 0.6667, 0.2622], ["H", 0.6667, 0.1667, 0.2622], ["H", 0.8333, 0.5, 0.2622], ["H", 0.0, 0.8333, 0.2622], ["H", 1.0, 0.3333, 0.2622], ["O", 0.4766, 0.4762, 0.6516], ["La", 0.7167, 0.5406, 0.8018], ["O", 0.0248, 0.5146, 0.6513], ["La", 0.9524, 0.3319, 0.6863], ["O", 0.438, 0.9987, 0.7177], ["La", 0.6028, 0.7418, 0.7445], ["O", 0.1627, 0.7748, 0.7382], ["O", 0.6833, 0.4212, 0.7513], ["O", 0.6664, 0.7853, 0.9625], ["O", 0.2827, 0.1003, 0.9006], ["O", 0.1345, 0.2449, 0.7609], ["O", 0.0955, 0.7826, 0.859], ["La", 0.6193, 0.1653, 0.7541], ["O", 0.9591, 0.2785, 0.8547], ["O", 0.745, 0.2025, 0.712], ["O", 0.3099, 0.5462, 0.7994], ["La", 0.1673, 0.2164, 0.9264], ["La", 0.8253, 0.8456, 0.6773], ["O", 0.6882, 0.3327, 0.9596], ["O", 0.6832, 0.3294, 0.6515], ["O", 0.3128, 0.8137, 0.9182], ["La", 0.203, 0.5916, 0.7551], ["O", 0.0453, 0.9027, 0.7027], ["O", 0.3345, 0.639, 0.8675], ["O", 0.7707, 0.9324, 0.7191], ["La", 0.4075, 0.2927, 0.8607], ["O", 0.5867, 0.8176, 0.9036], ["O", 0.1179, 0.9312, 0.7683], ["B", 0.106, 0.4332, 0.9495], ["O", 0.8482, 0.7843, 0.8244], ["O", 0.4431, 0.8444, 0.7546], ["O", 0.4178, 0.1668, 0.7772], ["O", 0.0468, 0.0506, 0.6494], ["La", 0.2842, 0.0417, 0.6852], ["B", 0.8183, 0.4782, 0.7417], ["La", 0.0548, 0.6872, 0.688], ["O", 0.5422, 0.7339, 0.804], ["O", 0.4592, 0.9617, 0.9575], ["La", 0.1255, 0.9499, 0.8226], ["O", 0.4409, 0.7937, 0.7044], ["B", 0.0806, 0.1738, 0.6646], ["La", 0.5092, 0.3194, 0.9325], ["O", 0.2155, 0.2, 0.831], ["O", 0.0222, 0.4779, 0.9618], ["O", 0.8446, 0.1584, 0.956], ["O", 0.0535, 0.1697, 0.6933], ["La", 0.0944, 0.5659, 0.8552], ["O", 0.3797, 0.4025, 0.9052], ["La", 0.0732, 0.2601, 0.8077], ["La", 0.8134, 0.9547, 0.9256], ["La", 0.3741, 0.5645, 0.6852], ["O", 0.6034, 0.2577, 0.8907], ["O", 0.1091, 0.422, 0.9198], ["La", 0.8444, 0.3431, 0.9237], ["O", 0.9224, 0.5046, 0.7631], ["O", 0.5359, 0.5375, 0.9606], ["O", 0.8952, 0.825, 0.9012], ["B", 0.4291, 0.8742, 0.7259], ["O", 0.626, 0.6441, 0.7018], ["O", 0.9977, 0.1337, 0.8892], ["O", 0.3276, 0.2025, 0.9614], ["O", 0.4047, 0.2635, 0.7051], ["B", 0.4479, 0.5941, 0.7969], ["O", 0.8559, 0.511, 0.7136], ["O", 0.8424, 0.4835, 0.8342], ["O", 0.836, 0.6619, 0.654], ["O", 0.0537, 0.4757, 0.8], ["La", 0.7144, 0.2205, 0.8381], ["O", 0.0183, 0.0071, 0.9557], ["B", 0.6666, 0.6596, 0.9607], ["O", 0.8043, 0.7847, 0.7735], ["O", 0.5561, 0.2967, 0.818], ["B", 0.8544, 0.8576, 0.7991], ["B", 0.1569, 0.8327, 0.7643], ["O", 0.1848, 0.3869, 0.964], ["La", 0.6238, 0.0205, 0.6789], ["O", 0.7874, 0.6551, 0.961], ["B", 0.3263, 0.8293, 0.9503], ["La", 0.1214, 0.871, 0.914], ["La", 0.6323, 0.4426, 0.6847], ["B", 0.4483, 0.1739, 0.806], ["O", 0.1913, 0.7876, 0.79], ["O", 0.5543, 0.9588, 0.8533], ["O", 0.6345, 0.8339, 0.6506], ["La", 0.5169, 0.001, 0.8992], ["O", 0.8324, 0.1499, 0.6513], ["O", 0.4615, 0.0311, 0.6499], ["O", 0.149, 0.3059, 0.6512], ["O", 0.836, 0.2821, 0.7872], ["La", 0.833, 0.6373, 0.8712], ["B", 0.9198, 0.1849, 0.8778], ["La", 0.4205, 0.8734, 0.8098], ["O", 0.1482, 0.5344, 0.7057], ["O", 0.3741, 0.0677, 0.8261], ["La", 0.3734, 0.6132, 0.9181], ["O", 0.3735, 0.5345, 0.7339], ["O", 0.7891, 0.1426, 0.8905], ["La", 0.3659, 0.3288, 0.7509], ["O", 0.5983, 0.5414, 0.8519], ["O", 0.2002, 0.8323, 0.9606], ["O", 0.1752, 0.8491, 0.6515], ["O", 0.5047, 0.5194, 0.7845], ["B", 0.9308, 0.4184, 0.7853], ["O", 0.9322, 0.0017, 0.7995], ["La", 0.9913, 0.0156, 0.7416], ["O", 0.6026, 0.0702, 0.7984], ["O", 0.9466, 0.5408, 0.8948], ["O", 0.3308, 0.7041, 0.9614], ["La", 0.5729, 0.7412, 0.8559]]}, "definitions": "The barrier for holes is the channel's valence edge less the insulator's, and that for electrons is the insulator's conduction edge less the channel's. By our own rule, the glass's valence edge passes over one filled level for every 20 anions, which in oxides usually puts it 0.2 to 0.7 eV under the highest, and with nitrogen can put it further. Its conduction edge passes over up to as many empty levels that are spread over fewer than ten atoms.", "run_times": ["r²SCAN and HSE06 on the channel's crystal (4 atoms): 11 s on 16 vCPUs (Intel Xeon).", "melt, quench and vibrations of the glass with PET-MAD, 6 runs (100 atoms): 1,218 to 2,133 s each on 4 vCPUs (AMD EPYC, Intel Xeon).", "r²SCAN relaxation of the glass in the DFT code, 6 runs (100 atoms): 133 to 934 s each on 16 vCPUs (AMD EPYC, Intel Xeon).", "levels of the glass in the DFT code, once with HSE06 and twice with dielectric-dependent PBE0, 6 runs (100 atoms): 219 to 405 s each on 16 vCPUs (AMD EPYC, Intel Xeon).", "melt and quench of the insulator on the channel with PET-MAD, 10 runs (277 atoms): 961 to 1,580 s each on 16 vCPUs (AMD EPYC, Intel Xeon).", "r²SCAN relaxation of the stack in the DFT code, 10 runs (367 atoms): 563 to 1,688 s each on 16 vCPUs (Intel Xeon)."]}